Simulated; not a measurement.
{"material": "amorphous Lu₀.₉Ca₀.₁O₁.₄₅ on 4H-SiC", "family": "amorphous insulators on GaN and silicon carbide", "design": {"channel": "4H-SiC", "host": "Lu", "guest": "Ca", "share": 0.1, "nitrogen": 0}, "what": "one cell of amorphous Lu₀.₉Ca₀.₁O₁.₄₅", "formula": "Ca4Lu36O58", "method": "Quenched from the melt with the learned potential PET-MAD, which also gave the vibrations, and relaxed with its cell in r²SCAN (our DFT code). The gap with vibrations is from one snapshot, so its difference from the gap at rest is noisy. A gap is at Γ. It passes over one filled level for every 20 anions, and up to as many empty ones that are spread over fewer than ten atoms. The optical permittivity is from r²SCAN in VASP.", "check_against_measurements": {"summary": "Barriers for holes were compared with 18 photoemission values from three groups, mostly of simple oxides on GaN. A change of insulator within one group's values was 0.63 eV off, against 1.03 eV for predicting no change, but among the metal oxides alone it was hardly better than predicting no change. Barriers for electrons failed the same check (1.6 eV off, no better than no change), and oxynitrides, the interface's own dipole and the other properties are unchecked.", "properties": {"barrier for holes": {"bar": "missed, with an error in a change of 0.63 eV, where 0.5 was allowed and predicting no change gives 1.03", "least_change_taken_as_resolved": "0.65 eV"}}, "failed": {"barrier for electrons": "an error in a change of 1.63 eV, against a bar of 0.50 and 1.60 for predicting no change"}}, "known_limit": "Against 12 measured cases on GaN and SiC, ten of this method's conduction edges were within about 0.8 eV, as often high as low. MgO's was about 3 eV too low, and that of an oxide of Al and Ti 1.5 eV too high. So a change in the barrier for electrons between insulators was no better than predicting none.", "caveats": ["By our own rule, a cell is partly crystallised if its cations' strongest Bragg peak is over half a perfect crystal's. Glassy ones have 0.15 to 0.4 of it, and some lie between.", "The hybrid's gaps of these glasses can miss those of real films by about 2 eV either way. Silica's is 9.9 eV against a measured 8.9 (Afanas'ev and Stesmans, 2000), and MgO's barriers on GaN are 2.3 eV for holes and 0.1 for electrons, against a measured 1.2 and 2.8 (Supardan and colleagues, 2019)."], "quench_ps": 14.1, "partly_crystallised": false, "density_g_cm3": 8.316, "optical_permittivity_zz": 3.518, "gap_ev": {"r2scan": 3.441, "hse06": 4.594, "dielectric_dependent_pbe0": 5.637, "dielectric_dependent_pbe0_with_vibrations": 5.504}, "cations": {"Ca": {"anions_around": 5.75, "median_bond_angstrom": 2.357}, "Lu": {"anions_around": 5.778, "median_bond_angstrom": 2.219}}, "largest_force_left_ev_angstrom": 0.022, "structure_from_learned_potential": {"lattice_angstrom": [[11.382, 0.0, 0.0], [0.0, 11.382, 0.0], [0.0, 0.0, 11.382]], "sites_fractional": [["Ca", 0.1867, 0.9847, 0.1852], ["Lu", 0.626, 0.5013, 0.1432], ["Ca", 0.4051, 0.0079, 0.9657], ["Lu", 0.331, 0.5977, 0.6719], ["Lu", 0.8668, 0.259, 0.243], ["O", 0.2274, 0.0591, 0.3636], ["O", 0.0737, 0.9538, 0.7184], ["Lu", 0.0978, 0.7519, 0.073], ["O", 0.3863, 0.4129, 0.62], ["O", 0.0934, 0.8262, 0.2509], ["O", 0.1644, 0.5666, 0.0551], ["O", 0.378, 0.3048, 0.9648], ["O", 0.9125, 0.1512, 0.6827], ["Lu", 0.409, 0.0431, 0.4033], ["O", 0.7277, 0.6125, 0.0211], ["O", 0.6029, 0.6733, 0.2191], ["O", 0.8895, 0.7617, 0.7021], ["O", 0.3201, 0.6028, 0.4789], ["Lu", 0.7437, 0.7742, 0.1309], ["O", 0.1115, 0.5529, 0.6537], ["Lu", 0.8729, 0.671, 0.8978], ["O", 0.2172, 0.3423, 0.1296], ["Ca", 0.7049, 0.6897, 0.6408], ["O", 0.9952, 0.0808, 0.2233], ["Lu", 0.6489, 0.9116, 0.8919], ["O", 0.4298, 0.4437, 0.211], ["Lu", 0.9582, 0.9276, 0.353], ["Lu", 0.9316, 0.0449, 0.0472], ["O", 0.8006, 0.1852, 0.0832], ["O", 0.7902, 0.8797, 0.2808], ["O", 0.4803, 0.5877, 0.0136], ["O", 0.9579, 0.3798, 0.1291], ["O", 0.2986, 0.8345, 0.01], ["Lu", 0.0803, 0.1575, 0.7538], ["O", 0.92, 0.729, 0.0677], ["Lu", 0.8455, 0.1695, 0.5119], ["Lu", 0.8839, 0.9549, 0.6773], ["Lu", 0.4423, 0.7478, 0.1091], ["O", 0.3467, 0.7326, 0.2624], ["O", 0.0717, 0.8221, 0.4972], ["Lu", 0.4511, 0.8456, 0.6293], ["O", 0.7459, 0.1455, 0.3377], ["O", 0.4943, 0.6704, 0.7068], ["O", 0.015, 0.0609, 0.4762], ["Lu", 0.8672, 0.3394, 0.9729], ["Lu", 0.1915, 0.8921, 0.8603], ["Lu", 0.6077, 0.5821, 0.8718], ["Lu", 0.5908, 0.1009, 0.6906], ["O", 0.6989, 0.7407, 0.8371], ["O", 0.2413, 0.0834, 0.8571], ["Lu", 0.1, 0.4655, 0.2003], ["O", 0.0018, 0.1847, 0.9405], ["O", 0.7813, 0.9388, 0.0292], ["O", 0.7318, 0.0073, 0.7584], ["O", 0.6695, 0.2393, 0.5548], ["O", 0.5947, 0.7834, 0.5038], ["Lu", 0.1122, 0.5139, 0.8506], ["Lu", 0.3799, 0.2568, 0.1927], ["Lu", 0.2063, 0.7323, 0.3799], ["O", 0.4209, 0.2372, 0.3771], ["O", 0.5582, 0.2285, 0.1558], ["O", 0.9592, 0.3095, 0.4291], ["O", 0.3279, 0.8857, 0.4871], ["O", 0.5299, 0.0147, 0.5415], ["Lu", 0.3335, 0.318, 0.7716], ["Lu", 0.0618, 0.4688, 0.4848], ["Lu", 0.173, 0.9725, 0.5507], ["Lu", 0.6639, 0.9315, 0.4125], ["O", 0.7288, 0.3882, 0.2563], ["O", 0.08, 0.9344, 0.0083], ["O", 0.489, 0.9537, 0.7791], ["O", 0.8133, 0.9738, 0.5113], ["O", 0.1948, 0.1708, 0.5991], ["O", 0.5563, 0.4504, 0.4475], ["O", 0.3077, 0.501, 0.8371], ["O", 0.52, 0.2618, 0.7658], ["O", 0.0785, 0.7129, 0.8653], ["Lu", 0.5607, 0.2621, 0.9602], ["Lu", 0.3698, 0.4237, 0.4287], ["Ca", 0.4997, 0.6596, 0.3829], ["Lu", 0.3337, 0.4791, 0.034], ["O", 0.9328, 0.4922, 0.8829], ["O", 0.587, 0.0851, 0.9613], ["O", 0.6783, 0.399, 0.9695], ["O", 0.0775, 0.5848, 0.3497], ["O", 0.3042, 0.1111, 0.1033], ["O", 0.5662, 0.8741, 0.0635], ["Lu", 0.6538, 0.0574, 0.14], ["Lu", 0.6135, 0.2832, 0.3563], ["O", 0.539, 0.9986, 0.2852], ["Lu", 0.1869, 0.2128, 0.9927], ["Lu", 0.5845, 0.391, 0.6256], ["Lu", 0.1276, 0.1994, 0.4232], ["Lu", 0.069, 0.7379, 0.6692], ["O", 0.6844, 0.509, 0.7162], ["O", 0.1535, 0.3226, 0.8295], ["O", 0.2593, 0.7867, 0.6997], ["O", 0.1883, 0.3766, 0.3883]]}, "structure_after_r2scan": {"lattice_angstrom": [[11.858, -0.065, -0.373], [-0.065, 11.036, -0.381], [-0.373, -0.381, 11.298]], "sites_fractional": [["Ca", 0.2071, 0.9457, 0.1688], ["Lu", 0.5895, 0.5148, 0.1697], ["Ca", 0.4202, 0.0049, 0.9462], ["Lu", 0.3102, 0.6045, 0.6668], ["Lu", 0.8421, 0.326, 0.2435], ["O", 0.2235, 0.0481, 0.3802], ["O", 0.0653, 0.9558, 0.715], ["Lu", 0.0463, 0.7255, 0.0464], ["O", 0.3781, 0.4028, 0.6253], ["O", 0.0931, 0.7974, 0.2306], ["O", 0.1513, 0.5611, 0.0389], ["O", 0.4031, 0.3087, 0.9641], ["O", 0.924, 0.1812, 0.6792], ["Lu", 0.4043, 0.0125, 0.3727], ["O", 0.6675, 0.5965, 0.0336], ["O", 0.5914, 0.7017, 0.2468], ["O", 0.8777, 0.7792, 0.6354], ["O", 0.3167, 0.5967, 0.4688], ["Lu", 0.7369, 0.7677, 0.1305], ["O", 0.1079, 0.5517, 0.6401], ["Lu", 0.7907, 0.5597, 0.9102], ["O", 0.2438, 0.3488, 0.124], ["Ca", 0.7112, 0.686, 0.6549], ["O", 0.0225, 0.0547, 0.2264], ["Lu", 0.6735, 0.9312, 0.8943], ["O", 0.4397, 0.457, 0.2636], ["Lu", 0.9783, 0.8981, 0.3418], ["Lu", 0.9385, 0.0341, 0.0585], ["O", 0.8248, 0.1874, 0.0957], ["O", 0.8066, 0.8504, 0.303], ["O", 0.4476, 0.6047, 0.0451], ["O", 0.9687, 0.3823, 0.1299], ["O", 0.3126, 0.851, 0.008], ["Lu", 0.0834, 0.1564, 0.7574], ["O", 0.8793, 0.6847, 0.0543], ["Lu", 0.8445, 0.1912, 0.5059], ["Lu", 0.8818, 0.9732, 0.6649], ["Lu", 0.4492, 0.7872, 0.135], ["O", 0.3409, 0.8289, 0.274], ["O", 0.0868, 0.82, 0.483], ["Lu", 0.4623, 0.8522, 0.6246], ["O", 0.7465, 0.1878, 0.3281], ["O", 0.4686, 0.686, 0.7161], ["O", 0.9987, 0.0573, 0.4734], ["Lu", 0.8997, 0.3031, 0.9611], ["Lu", 0.1875, 0.8791, 0.8668], ["Lu", 0.5497, 0.6618, 0.8896], ["Lu", 0.624, 0.099, 0.6597], ["O", 0.7131, 0.7457, 0.8482], ["O", 0.2511, 0.0707, 0.8613], ["Lu", 0.1181, 0.4619, 0.19], ["O", 0.0226, 0.1559, 0.9474], ["O", 0.7766, 0.9437, 0.0668], ["O", 0.7618, 0.0349, 0.7808], ["O", 0.6774, 0.2663, 0.5616], ["O", 0.5962, 0.7723, 0.521], ["Lu", 0.1022, 0.5118, 0.8318], ["Lu", 0.4061, 0.2669, 0.178], ["Lu", 0.2161, 0.7395, 0.3776], ["O", 0.4399, 0.2253, 0.362], ["O", 0.5832, 0.2797, 0.1529], ["O", 0.9527, 0.3181, 0.4094], ["O", 0.3269, 0.8836, 0.5014], ["O", 0.5278, 0.0066, 0.5157], ["Lu", 0.3294, 0.2877, 0.758], ["Lu", 0.0738, 0.4607, 0.4687], ["Lu", 0.186, 0.9811, 0.5598], ["Lu", 0.6614, 0.8987, 0.4052], ["O", 0.7156, 0.4468, 0.2921], ["O", 0.071, 0.9122, 0.0084], ["O", 0.5286, 0.9678, 0.7663], ["O", 0.76, 0.0196, 0.5307], ["O", 0.2144, 0.1712, 0.6357], ["O", 0.5462, 0.4624, 0.4855], ["O", 0.2942, 0.5097, 0.8244], ["O", 0.523, 0.2439, 0.7577], ["O", 0.0749, 0.7083, 0.8491], ["Lu", 0.5841, 0.2699, 0.9494], ["Lu", 0.361, 0.4007, 0.434], ["Ca", 0.4978, 0.6344, 0.4025], ["Lu", 0.3173, 0.4813, 0.0044], ["O", 0.9398, 0.459, 0.8679], ["O", 0.5923, 0.0897, 0.9877], ["O", 0.735, 0.3712, 0.9486], ["O", 0.0935, 0.5786, 0.3421], ["O", 0.3187, 0.1033, 0.118], ["O", 0.5598, 0.8311, 0.0031], ["Lu", 0.6749, 0.0887, 0.1611], ["Lu", 0.6118, 0.3149, 0.376], ["O", 0.5573, 0.9709, 0.2573], ["Lu", 0.2006, 0.195, 0.9997], ["Lu", 0.5701, 0.3962, 0.6552], ["Lu", 0.0937, 0.1711, 0.3689], ["Lu", 0.052, 0.7446, 0.6559], ["O", 0.6539, 0.5272, 0.7676], ["O", 0.1693, 0.3175, 0.8531], ["O", 0.2408, 0.7894, 0.6984], ["O", 0.1862, 0.3484, 0.3784]]}, "run_times": ["r²SCAN and HSE06 on the channel's crystal in our DFT code (8 atoms): 8 s on 16 vCPUs (Intel Xeon).", "melt, quench and vibrations of the glass with PET-MAD, 6 runs (98 atoms): 849 to 3,425 s each on 4 vCPUs (AMD EPYC, Intel Xeon).", "r²SCAN relaxation of the glass in our DFT code, 6 runs (98 atoms): 200 to 2,115 s each on 16 vCPUs (AMD EPYC, Intel Xeon).", "levels of the glass in our DFT code, once with HSE06 and twice with dielectric-dependent PBE0, 6 runs (98 atoms): 679 to 1,018 s each on 16 vCPUs (AMD EPYC, Intel Xeon).", "melt and quench of the insulator on the channel with PET-MAD, 10 runs (273 atoms): 646 to 12,651 s each on 16 vCPUs (AMD EPYC, Intel Xeon).", "r²SCAN relaxation of the stack in our DFT code, 10 runs (369 atoms): 258 to 908 s each on 16 vCPUs (AMD EPYC, Intel Xeon)."]}